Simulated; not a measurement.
{"formula": "YbIrGe3", "space_group": "I4mm", "property": "electric field gradients and quadrupole couplings", "method": {"name": "r²SCAN", "program": "dft", "known_error": "These runs use's own PAW data, which differ from the ground state's."}, "notes": ["The gradients are for atoms at rest. Vzz is the tensor's principal value of largest size. A coupling is the size of eQVzz/h, for the isotope's tabulated quadrupole moment Q (Stone, IAEA, INDC(NDS)-0833, 2021). A site's number counts its element's sites in the structure's order.", "Spin–orbit coupling is left out, which can move the gradients at and beside Yb and Ir. In our tests it moved some heavy elements' by next to nothing, and Bi's in Bi₂Se₃ by over half.", "The remaining notes are on the crystal's structure and ground state.", "r²SCAN binds trivalent Yb too weakly, by about 0.6 eV for each Yb atom beyond its usual error, and divalent YbCl₂ by 0.4, in our tests against measurement. It also puts Yb's filled 4f levels too high, which narrows the gap of a compound of divalent Yb or closes it."], "caution": "Some of these results are doubtful; see the notes after them.", "values": {"sites": {"Yb": {"Vzz_1e21_V_per_m2": null}, "Ir": {"Vzz_1e21_V_per_m2": -4.91, "asymmetry": 0.0, "Vzz_axis": "along c (towards a neighbouring Ge)", "isotope": "191Ir", "quadrupole_coupling_size_MHz": 96.9, "highest_NQR_line_MHz": 48.4}, "Ge1": {"Vzz_1e21_V_per_m2": -12.3, "asymmetry": 0.0, "isotope": "73Ge", "quadrupole_coupling_size_MHz": 58.4, "highest_NQR_line_MHz": 9.74}, "Ge2": {"Vzz_1e21_V_per_m2": 17.2, "asymmetry": 0.15, "isotope": "73Ge", "quadrupole_coupling_size_MHz": 81.3, "highest_NQR_line_MHz": 13.5}}}, "structure": {"cell": {"a": 4.373, "c": 9.983}, "sites": [["Yb", "2a", 0, 0, 0], ["Ir", "2a", 0, 0, 0.3475], ["Ge", "2a", 0, 0, 0.5835], ["Ge", "4b", 0, 0.5, 0.2404]], "relaxed_in": "r²SCAN", "starting_structure": "a calculated one from the Open Quantum Materials Database"}, "ground_state": {"method": "r²SCAN", "program": "dft", "energy_above_hull_meV_per_atom": 24, "magnetic_order": "none"}, "notes_on_the_results": {"notes": ["In 10²¹ V/m², Vzz comes out as +3.47 (asymmetry 0.00) at Yb. That isn't given as a value, since the f shell may be partly filled, and this calculation can't be relied on for which of its orbitals are filled.", "By Löwdin's projections in the DFT code, Ir's d orbitals hold 8.10 electrons, and dxy + dx²−y² − (dxz + dyz)/2 − dz² is −0.05, with z along the axis of Vzz. These counts move charge from anions to cations, so they compare only between sites with like neighbours, and to about 0.03 electron. A positive imbalance makes Vzz more positive, but uneven p orbitals, which aren't counted, often outweigh it.", "The gradient at Ir is less sure than the known error says.", "At Ge1 and Ge2, a coarser mesh of k-points may change the gradient by up to a quarter, or by 0.04 × 10²¹ V/m² where it is small.", "The remaining notes are on the crystal's structure and ground state.", "Spin–orbit coupling takes the ground state's density of states at the Fermi level from 0.44 to 0.78 per eV per atom. So large a change may come from a sharp peak, and is then unreliable."]}, "run_times": {"this_property": ["r²SCAN single point with electric field gradients (5 atoms, 4,500 k-points): 2.4 min on 4 vCPUs (Intel Xeon).", "r²SCAN single point with electric field gradients on a coarser k-mesh as a check (5 atoms, 2,025 k-points): 34 s on 4 vCPUs (Intel Xeon).", "r²SCAN single point (5 atoms, 972 k-points): 40 s on 4 vCPUs (Intel Xeon).", "Together these used 15 vCPU-minutes."]}}